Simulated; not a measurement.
{"formula": "Cu2MgSiSe2S2", "space_group": "Fmm2", "property": "point defect", "of": {"defect": "S vacancy"}, "method": {"name": "r²SCAN supercell at one k-point, searched from several starting structures in PBEsol, corrected for its size, and set against HSE06's band edges", "program": "VASP 6.6.1, with our DFT code for the band edges and the permittivity, and pydefect 0.10.1 for the correction", "known_error": "Seven anion vacancies' levels were 0.6 eV from measured ones on average; formation energies were 0.5 eV off for Schottky and Frenkel pairs, nearly all in halides, and a like calculation of neutral oxygen vacancies was 0.8 eV off."}, "notes": ["Charges from +2 to −2 were calculated, in a supercell of 48 atoms whose images lie 10.2 Å apart. There, at one mean-value k-point, away from Γ, VASP relaxed 15 defect structures with PBEsol, and then, with r²SCAN, the best at each charge that the defect held. A relaxation stops, often at its first step in the second functional, once it is predicted to gain under 4 meV more in the first or 8 meV in the second, and that gain is counted. One that runs out of steps may have up to 50 meV left. The size correction (after Kumagai and Oba) uses a static permittivity of 8.5 to 8.9 by axis.", "The remaining notes are on the crystal's structure and ground state.", "r²SCAN puts Cu's and Ag's filled d levels too high, so such a compound's gap is typically 0.6 to 1.1 eV too narrow, and can close."], "structure": {"cell": {"a": 7.811, "b": 7.832, "c": 10.548}, "sites": [["Cu", "8b", 0.25, 0.25, 0], ["Mg", "4a", 0, 0, 0.2234], ["Si", "4a", 0, 0, 0.7328], ["Se", "8c", 0, 0.2318, 0.864], ["S", "8d", 0.2214, 0, 0.6101]], "relaxed_in": "r²SCAN", "starting_structure": "a calculated one from the Open Quantum Materials Database"}, "values": {"host_band_gap_eV": 2.41, "stable_charges": [2, 0, -1, -2], "transition_levels": [{"charges": "+2/0", "above_valence_band_eV": 0.61, "below_conduction_band_eV": 1.79}, {"charges": "0/-1", "above_valence_band_eV": 1.82, "below_conduction_band_eV": 0.59}, {"charges": "-1/-2", "above_valence_band_eV": 2.08, "below_conduction_band_eV": 0.32}], "formation_energy_with_fermi_level_at_valence_band_top_eV": {"+2": 1.05, "+1": 2.02, "0": 2.29, "-1": 4.1, "-2": 6.19}, "formation_energy_with_fermi_level_in_mid_gap_eV": 2.29, "growth_for_these_energies": {"favours_the_defect": "most", "chemical_potentials_from_elements_at_0_K_eV": {"S": -1.04}, "in_equilibrium_with": ["the phases into which the crystal would decompose, in its place", "elemental Cu", "solid Cu₃SiSe₄ from OQMD", "solid Mg₂SiS₄ from the Materials Project", "solid Cu₄Si from our own calculations", "solid Mg₂SiSe₄ from the Materials Project"]}, "opposite_growth": {"chemical_potentials_from_elements_at_0_K_eV": {"S": -0.85}, "in_equilibrium_with": ["the phases into which the crystal would decompose, in its place", "elemental Cu", "solid Mg₂SiS₄ from the Materials Project", "solid MgS from the Materials Project", "solid Cu₃SiS₄ from Alexandria"], "adds_to_formation_energy_eV": 0.19}, "unpaired_electrons": {"+2": 0, "0": 0, "-1": 1, "-2": 0}, "capture_of_a_carrier": {"charge_before": 2, "captures": "electron", "zero_phonon_line_eV": 1.44, "relaxation_energy_eV": 0.28, "mean_phonon_energy_meV": 32, "huang_rhys_factor": 8.6, "classical_barrier_to_nonradiative_capture_eV": 1.23, "emission_peak_if_radiative_eV": 1.16, "emission_width_at_300_K_eV": 0.3}}, "ground_state": {"method": "r²SCAN", "program": "our DFT code", "energy_above_hull_meV_per_atom": 25, "magnetic_order": "none"}, "notes_on_the_results": {"notes": ["Aligned by the mean electrostatic potential, HSE06's valence-band top lies 0.67 eV below r²SCAN's, and its conduction-band bottom 0.07 eV above r²SCAN's, whose gap is 1.67 eV with the supercell's settings. Unless it is said below, a deep level stays put while those edges move, so its depth changes by that edge's shift.", "The level (+2/0) takes more than one electron at once (negative U), and there the charge +1 lies 0.35 eV higher.", "At a charge of +2, one Mg atom nearby moves 1.5 Å away from the site, and then has 2 S at 2.43 to 2.95 Å, 2 Se at 2.54 Å and 2 Cu at 2.80 to 2.88 Å. At a charge of 0, its nearest Si (at first 2.16 Å away) moves about 0.35 Å inwards, its 2 nearest Cu (at first 2.29 Å away) move by up to 0.7 Å outwards and 0.7 Å inwards, and its nearest Mg (at first 2.48 Å away) moves about 0.15 Å inwards. At a charge of −1, with one unpaired electron and 52% of the atoms' spin on two Cu and one Si, one Cu atom nearby moves 1.5 Å towards the site, and then has 1 Si at 2.35 Å, 1 Cu at 2.48 Å and 1 Mg at 2.70 Å. At a charge of −2, one Cu atom nearby moves 2.1 Å, into the empty site, and then has 1 Si at 2.22 Å, 1 Cu at 2.32 Å and 1 Mg at 2.54 Å.", "These energies put the crystal 25 meV per atom above its competing phases of other formulas, which is within the functional's error, so it is taken as level with them, which narrows the chemical potentials' range or fixes them.", "At a charge of +2 the defect can capture an electron from the conduction-band bottom, which frees 1.44 eV. The atoms then move, by 2.1 amu^½ Å in mass-weighted distance, and give 0.28 eV to phonons, so the emission peaks at 1.16 eV. Of that relaxation, 0.06 eV is the correction for the cell's size, mostly for the ions' polarisation beyond it. The motion and its forces are only those within the cell. By the forces that set off that motion, the phonons' mean energy is 32 meV, and so the Huang–Rhys factor is 8.6. That makes the band 0.22 eV wide at half its height in the cold, and 0.30 eV at 300 K. The two states' parabolas cross 1.2 eV up, which is the classical barrier to capture without light. Any error in HSE06's gap passes into these energies. This capture is at the level (+2/+1), 0.97 eV above the valence-band top and 1.44 eV below the conduction-band bottom. That isn't among the levels above, since the state at a charge of +1 misses being stable by 0.35 eV where it comes nearest. In that state, with one unpaired electron and 51% of the atoms' spin on one Si and two Cu, one Mg atom nearby moves 1.6 Å away from the site, and then has 1 S at 2.43 Å, 2 Se at 2.53 Å and 2 Cu at 2.81 to 2.87 Å. Stiff modes rule the phonons' mean energy, so the Huang–Rhys factor is a lower bound. In our tests in GaN, this method's emission peaks were 0.15 to 0.9 eV too low.", "The level (+2/0) lies inside r²SCAN's own valence band, and would leave the gap if it moved with that edge to HSE06's. At a charge of −2 it has in effect become Cu on S's site beside a vacancy of Cu. No barrier to that change was calculated, so a plain vacancy may persist, with other levels. Only the nearest neighbours are listed, so longer bonds may be left out. HSE06 often makes so wide a gap too narrow, by a few tenths of an eV or, in the widest, by over 2 eV, so levels may lie further from one edge or both than is given, and one just inside the true gap may be missed. The edges' error also passes into the formation energies of charged states, and of those with a shallow or localised carrier."]}, "run_times": {"this_property": ["Our DFT code, r²SCAN single point (8 atoms, 4×4×4 k-mesh): 8 s on 4 vCPUs (AMD EPYC).", "Our DFT code, HSE06 single point with band energies (8 atoms, 4×4×4 k-mesh, bands at 3 k-points): 46 s on 16 vCPUs (AMD EPYC).", "Our DFT code, r²SCAN single point with band energies (8 atoms, 128 k-points, bands at 4 k-points): 9 s on 4 vCPUs (AMD EPYC).", "Our DFT code, r²SCAN DFPT Γ-point phonons, permittivity and Born charges with their ground state (8 atoms, 96 k-points, further k-points of its own for the field's response): 42 s on 16 vCPUs (AMD EPYC).", "pydefect, finite-size charge corrections, 16 runs: 2 to 3 s each on 4 vCPUs (AMD EPYC), summing to 44 s.", "Its runs, timed or not, include those on the perfect crystal, and any on an element, but not those behind its hull of competing phases."]}}